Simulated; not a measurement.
{"material": "amorphous Bi₁₃Al₈Te₇₉ oxide", "nominal_atomic_percent": {"Al": 2.76, "Bi": 4.49, "O": 65.46, "Te": 27.29}, "how_its_cells_were_made": "The learned potential PET-MAD-S 1.6 cooled 6 melts of about 100 atoms (starting temperature 2800 to 3200 K) at 62 to 69 K/ps, with its pressure corrected to DFT's, to 45% of their starting temperature, and then to 300 K in a few ps. VASP, in r²SCAN+rVV10 without spin, then relaxed each glass's atoms and volume at 0 K. Springs kept the hot anions from pairing. So fast a quench leaves more disorder than a real glass has, and the composition may really crystallise or unmix.", "cell": "Number 2 of 6. One cell's values scatter about the glass's.", "atoms_in_the_cell": {"Al": 2, "Bi": 4, "O": 65, "Te": 28}, "structure": {"method": "A learned potential's quench, last relaxed in r²SCAN+rVV10 by our DFT code.", "cubic_cell_side_angstrom": 11.627, "positions_angstrom": {"Al": [[10.8, 8.48, 8.12], [10.77, 11.41, 8.97]], "Bi": [[3.14, 4.82, 8.91], [8.14, 5.27, 0.81], [4.81, 11.03, 0.03], [1.91, 4.99, 5.03]], "O": [[7.08, 0.71, 7.06], [11.18, 4.2, 9.43], [5.42, 10.25, 1.99], [10.6, 7.67, 0.51], [5.0, 1.3, 3.55], [9.4, 0.14, 5.59], [8.96, 4.16, 4.39], [5.26, 11.41, 9.35], [8.53, 3.38, 1.91], [10.17, 0.56, 10.54], [7.22, 0.87, 2.0], [10.19, 10.12, 7.95], [8.44, 8.41, 1.5], [6.23, 5.59, 2.19], [2.98, 7.22, 6.25], [6.55, 5.93, 8.66], [5.11, 7.46, 4.04], [2.89, 6.81, 0.29], [1.76, 9.91, 0.5], [7.97, 5.62, 6.44], [9.84, 10.86, 2.78], [4.12, 9.64, 6.76], [6.73, 10.79, 4.38], [2.61, 10.46, 9.46], [7.1, 1.79, 4.86], [1.35, 0.87, 11.15], [1.18, 2.25, 5.96], [1.68, 4.38, 11.0], [6.6, 8.75, 8.84], [10.83, 9.68, 5.14], [9.89, 1.83, 3.78], [11.41, 4.48, 4.64], [10.26, 7.68, 9.56], [0.7, 0.58, 8.45], [0.7, 5.48, 1.36], [4.68, 2.34, 6.02], [4.15, 9.07, 11.16], [5.19, 2.46, 1.1], [7.1, 3.83, 10.97], [4.89, 3.42, 8.63], [6.81, 10.39, 11.19], [9.78, 7.78, 6.82], [1.96, 2.87, 8.74], [1.29, 4.85, 7.22], [0.84, 8.21, 7.67], [4.27, 7.4, 8.7], [2.17, 3.12, 3.25], [9.45, 6.11, 2.63], [0.69, 0.81, 2.5], [7.46, 1.19, 10.06], [5.5, 4.61, 4.65], [2.72, 0.47, 4.54], [7.96, 7.15, 10.74], [8.68, 8.29, 4.2], [9.6, 1.2, 8.26], [4.41, 4.55, 10.92], [10.16, 4.53, 0.11], [2.87, 6.18, 2.99], [8.14, 3.48, 8.35], [2.62, 8.84, 3.83], [10.23, 4.79, 7.03], [4.0, 4.94, 6.78], [3.07, 0.61, 7.38], [11.57, 10.19, 10.19], [0.69, 6.92, 5.12]], "Te": [[9.08, 2.14, 9.9], [5.52, 3.87, 6.73], [1.63, 0.47, 6.16], [0.01, 5.43, 11.05], [3.68, 7.87, 2.7], [7.02, 10.92, 9.34], [8.51, 5.35, 8.24], [6.3, 2.44, 2.65], [9.29, 8.49, 11.01], [8.53, 1.68, 6.3], [6.48, 6.06, 3.96], [2.58, 5.13, 1.06], [5.96, 7.31, 9.87], [9.93, 7.94, 2.56], [4.69, 7.94, 6.84], [7.19, 10.62, 2.56], [2.48, 1.38, 2.81], [10.82, 0.1, 4.05], [2.35, 8.93, 10.56], [0.18, 11.18, 0.18], [10.15, 3.53, 2.95], [2.44, 0.82, 9.28], [5.57, 0.65, 5.39], [5.45, 3.01, 10.7], [1.49, 8.44, 5.87], [9.91, 5.6, 5.34], [0.27, 3.39, 7.83], [9.12, 9.27, 5.83]]}}, "density": {"method": "The volume that VASP's r²SCAN+rVV10 gave after the learned potential's quench.", "known_error": "It was 4% from the measured density (root mean square) in 45 oxide glasses and dense films.", "g_per_cm3": 5.81}, "thermal_conductivity": {"method": "Calculated by the harmonic theory of Allen and Feldman, in r²SCAN+rVV10 without spin, by our plane-wave PAW DFT code. That relaxed the cell's atoms again at its volume, to 0.003 eV/Å, and found its force constants by perturbation theory, at 500 eV and Γ. They were interpolated to 4×4×4 wavevectors, with the long-ranged forces of the Born charges. A mode's diffusivity sums its couplings to the others by the heat flux, and we gave that sum's delta function a Gaussian's standard deviation of 0.92 meV, which is four spacings of the lower half of the modes. The modes have Bose–Einstein statistics, and the structure is frozen at every temperature. Anharmonicity, the long free paths of sound waves, any electrons' heat and a film's interfaces are left out.", "known_error": "It usually reads low, and it failed its check on films. For about 55 bulk oxide glasses at room temperature, it gave a median 0.8 of the measured value, and 0.65 to 1.1 for eight in ten. About a quarter of those were measured as diffusivities, which we multiplied by our own heat capacities. For 19 oxide and nitride films the median was 0.8 too, but that range was 0.5 to 1.6, and it predicted the changes between one laboratory's films no better than assuming none. In–Zn and In–Ga–Zn oxides read 0.45 to 0.75, and no oxide of Hf or Zr could be checked. Other temperatures are nearly unchecked, and the cold values can be much lower still, as Si₃N₄'s was at 100 K.", "cautions": ["Some of these results are doubtful; see the notes after them."], "at_300_k_w_per_m_k": 0.472, "along_x_y_and_z_at_300_k_w_per_m_k": [0.431, 0.434, 0.549], "by_temperature_w_per_m_k": {"100 K": 0.274, "150 K": 0.35, "200 K": 0.404, "250 K": 0.443, "300 K": 0.472, "400 K": 0.508, "500 K": 0.528, "600 K": 0.541}, "notes_on_the_results": {"cautions": ["In this cell, some interpolated modes away from Γ are imaginary, and are left out."]}}, "dielectric_response": {"method": "Perturbation theory in r²SCAN+rVV10 by our DFT code, on a shifted 2×2×2 mesh, with the ions' part from the harmonic modes at Γ. One soft mode can dominate that part in a cell.", "known_error": "These weren't themselves checked against measurements. In 356 oxide cells both constants were a median 2% above those of a method in VASP, whose static constant erred by about 25% against measured oxides. That one was 1.6 to 1.8 times too high for five of nine films with much La or Zr, and only 0.4 to 0.6 of the four highest measured constants, those of Nb₂O₅, SrTa₂O₆, LaLuO₃ and a bismuth borate.", "electronic_dielectric_constant": 4.56, "static_dielectric_constant": 30.6, "mean_born_charges_e": {"Al": 2.95, "Bi": 4.43, "O": -2.19, "Te": 4.25}}, "run_times": ["r²SCAN+rVV10 relaxation, perturbation theory with a field and Allen–Feldman sums in our DFT code (99 atoms): 840 s on 16 vCPUs (AMD EPYC)."]}